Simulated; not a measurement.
{"formula": "Rb2BiNpTe4", "space_group": "P2/m", "property": "Mössbauer parameters", "of": {"nucleus": "237Np"}, "method": {"name": "r²SCAN+rVV10", "program": "dft", "known_error": "In our tests its isomer shifts missed 6 measured ones by 6 mm/s on average, of a range of 92."}, "notes": ["The parameters are for atoms at rest. They are calculated with harder PAW data than usual. Velocities are for the γ ray of 59.54 keV. The coupling is eQVzz, for the ground level's tabulated quadrupole moment Q of +3886 mb (Stone, IAEA, INDC(NDS)-0833, 2021).", "The isomer shift is against NpAl₂, from the density at the nucleus by a straight line that is fitted to the measured shifts of 6 sites. So few sites, of which only one is in a metal, make the known error itself unsure. The one of Np(VI) was missed by 16 mm/s when it was left out of the fit. We haven't compared this nucleus's calculated couplings with measured ones.", "Spin–orbit coupling is left out, which can move the gradients at and beside Bi, Np and Te. In our tests it moved some heavy elements' by next to nothing, and Bi's in Bi₂Se₃ by over half.", "The gradients are those of the magnetic state, whose order, uneven filling of the orbitals or slight distortion can give a site a gradient or an asymmetry that the structure's symmetry forbids.", "The remaining notes are on the crystal's structure and ground state.", "A partly filled 5f shell has several states in r²SCAN, and a calculation can end in one that is up to 0.1 eV per atom above the lowest, with another gap and another ranking of the magnetic orders.", "The ground state's moments on neptunium are the spins alone, without the orbital moments that spin–orbit coupling brings. The real moments on neptunium, and their order, may be quite different, or they may vanish.", "The ground state's two gaps alone don't show whether spin–orbit coupling has inverted the bands.", "With moments on an open 5f shell, the gap in r²SCAN+rVV10 was typically one to two thirds of HSE06's in our tests, both without spin–orbit coupling, which may narrow them.", "With spin–orbit coupling a gap in r²SCAN+rVV10 is usually too narrow, unless the bands are inverted, so it needn't be nearer the real one than the gap without.", "r²SCAN+rVV10 can choose the wrong magnetic order, or give one to a crystal that really has none."], "values": {"sites": {"Np": {"isomer_shift_mm_per_s": 24, "quadrupole_coupling_mm_per_s": null}}}, "structure": {"cell": {"a": 7.955, "b": 4.586, "c": 8.864, "beta": 107.33}, "sites": [["Rb", "1a", 0, 0, 0], ["Rb", "1e", 0.5, 0.5, 0], ["Bi", "1f", 0, 0.5, 0.5], ["Np", "1g", 0.5, 0, 0.5], ["Te", "2m", 0.2346, 0, 0.7056], ["Te", "2n", 0.2639, 0.5, 0.2929]], "relaxed_in": "r²SCAN+rVV10", "starting_structure": "a calculated one from the Alexandria database"}, "ground_state": {"method": "r²SCAN+rVV10", "program": "dft", "energy_above_hull_meV_per_atom": 6, "magnetic_order": "antiferromagnetic"}, "notes_on_the_results": {"notes": ["At Np the calculation gives a quadrupole coupling eQVzz of +4.23 mm/s, from Vzz = +2.16 along c and η = 0.23, with Vzz in 10²¹ V/m².", "No quadrupole coupling is given as a value, since the f shell may be partly filled, and this calculation can't be relied on for which of its orbitals are filled.", "No hyperfine field is given, since at Np it usually comes mostly from the 5f electrons' orbital moment, which needs spin–orbit coupling."]}, "run_times": {"this_property": ["r²SCAN+rVV10 single point with electric field gradients (16 atoms, 64 k-points, spin-polarised, 800 eV cutoff): 7.7 min on 16 vCPUs (Intel Xeon)."]}}